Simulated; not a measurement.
{"formula": "Ag5ZnGa4", "space_group": "C2/m", "property": "optical response and colour of a metal", "method": {"name": "r²SCAN", "program": "dft", "known_error": "In our tests on 21 metals, its reflectance near 633 nm missed the measured one by 4 percentage points in the median, but by 19 to 28 in copper, TiN and AuAl₂, and in an earlier test by 38 in VN."}, "notes": ["The spectrum is that of independent particles, without local fields or spin–orbit coupling. The free electrons' damping isn't calculated, but taken as 0.1 eV. The transitions between bands are smeared by 0.1 eV, and their lifetimes, which would smooth peaks and dips, are left out.", "A reflectance is a flat surface's at normal incidence, and the colour is that of its mirror reflection in daylight. They and ε are means over polarisations. The film is free-standing and has that mean ε, and the sunlight is AM1.5G. The sphere is far smaller than the wavelength, and a value for a range is a mean over photon energy.", "r²SCAN puts the filled d bands of Ag too high, so any transitions from them begin too low, in a true metal by some tenths of an eV.", "The lowest plasmon is taken as the first energy at which ε₁ rises through zero with an ε₂ under 2, or under 5 if that zero is sharp. The strongest peak of energy loss can lie far higher. Over 8 eV ε₁ often grazes zero, so the plasmon can be many eV wide, and another zero could have counted. Its energy hasn't been tested against measurement."], "values": {"unscreened_plasma_energy_of_free_electrons_eV": 6.56, "least_unscreened_plasma_energy_over_polarisations_eV": 5.97, "polarisation_of_plasmon_and_onset": "in the direction in which the crystal conducts best", "lowest_plasmon_eV": 10.41, "interband_onset_eV": null, "reflectance_percent": {"450 nm": 75, "550 nm": 76, "633 nm": 76, "650 nm": 75}, "permittivity_at_633_nm": {"ε1": -20, "ε2": 26}, "interband_ε2": {"0.5 eV": 96, "0.75 eV": 68, "1 eV": 40, "1.25 eV": 37, "1.5 eV": 33, "2 eV": 24, "3 eV": 9.1, "5 eV": 3.4}, "plasmonic_quality_−ε1/ε2_at_633_nm": 0.79, "colour_CIELAB": {"L*": 90, "a*": -1, "b*": 1, "C*": 1}, "sunlight_absorbed_by_an_opaque_piece_percent": 23, "daylight_through_a_10_nm_film_percent": 16, "width_of_hyperbolic_range_eV": 0.0, "absorption_of_a_small_sphere_in_water_um2_per_um3": {"400 to 700 nm": 9.7, "700 to 1350 nm": 2.7}, "mean_interband_ε2_from_800_to_2500_nm": 51}, "structure": {"cell": {"a": 13.423, "b": 3.004, "c": 8.695, "beta": 90.14}, "sites": [["Ag", "2a", 0, 0, 0], ["Ag", "4i", 0.3232, 0, 0.0807], ["Ag", "4i", 0.3315, 0, 0.4411], ["Zn", "2c", 0, 0, 0.5], ["Ga", "4i", 0.165, 0, 0.2602], ["Ga", "4i", 0.492, 0, 0.2533]], "relaxed_in": "r²SCAN", "starting_structure": "a calculated one from the Alexandria database"}, "ground_state": {"method": "r²SCAN", "program": "dft", "energy_above_hull_meV_per_atom": 96, "magnetic_order": "none"}, "notes_on_the_results": {"notes": ["The free electrons' plasma energy is 6.56 eV (7.5 along b, 6.1 at 30° from a and 6.0 at 30° from c). The plasmon is given for light polarised in the direction in which the crystal conducts best. With the transitions between bands, the lowest plasmon lies at 10.41 eV, where that polarisation's ε₁ rises through zero and ε₂, with the free electrons' part, is 1.3.", "For light polarised in the direction in which the crystal conducts best, the ε₂ of the transitions between bands is already over 1 at 0.3 eV, the lowest energy that is looked at, so no onset is given. A clear window, in which it stays under 1 just above the plasmon, is looked for only where the plasmon lies under 5 eV.", "At 633 nm, by axis, ε is −27 + 15i along b, −20 + 34i at 10° from c and −14 + 28i nearly perpendicular to the bc plane. Depending on the polarisation, the reflectance runs from 70 to 84%, a contrast of 14 points.", "The absorption of a small sphere of it in water has no strong, clear peak between 0.5 and 5 eV, but rises to 155 μm² per μm³ by 5 eV. The sphere's plasmon needs ε₁ near −3.5 and a small ε₂."]}, "run_times": {"this_property": ["r²SCAN single point with independent-particle optics (10 atoms, 400 k-points, 133 bands, k·p interpolation between the k-points): 95 s on 16 vCPUs (AMD EPYC)."]}}